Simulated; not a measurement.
{"formula": "Pd8InSe2", "space_group": "Cm", "property": "relaxed structure and formation energy", "method": {"name": "r²SCAN", "program": "dft", "known_error": "On alloys and other crystals with few anions or none in our tests, it missed measured formation enthalpies by 0.05 eV per atom and volumes by 1.5% on average. Its competing phases and elements may have used any of our builds. Put on one zero, their energies agreed within 0.13 meV per atom in nine of ten, but about one magnetic run in fifty ended in another state."}, "notes": ["A learned potential took the relaxation's first steps, and DFT finished it. No distortion of lower symmetry was looked for, except any that an order of spins or orbitals brings, so the crystal may be unstable against one.", "The hull is built from a list of measured and predicted phases of these elements, in the same method. Most of those were relaxed by a learned potential and then loosely by DFT, which in a few left the potential's cell as it was.", "In our tests the cohesive energies of 22 transition metals missed by 0.4 eV per atom on average, and a compound carries its elements' errors in proportion.", "The states at the Fermi level are averaged over about 0.1 eV.", "A label such as Pd1 counts that element's sites, in the structure's order.", "Our list of phases has no other structure of this formula, so none was compared."], "values": {"formation_energy_eV_per_atom": -0.281, "energy_above_hull_meV_per_atom": 59, "cohesive_energy_eV_per_atom": 3.94, "band_gap_eV": 0.0, "states_at_fermi_level_per_eV_per_atom": 0.44, "unenhanced_sommerfeld_coefficient_mJ_per_K2_per_mol_of_atoms": 1.04, "density_g_per_cm3": 10.45, "volume_Å3_per_atom": 16.23, "magnetic_order": "none", "dimensions_of_bonding": 3, "is_polar": true, "nearest_neighbours_Å": {"Pd–Se": 2.52, "Pd–In": 2.7}, "neighbours": {"Pd1": "2 Se at 2.52 Å, 6 Pd at 2.70 to 2.83 Å and 1 In at 2.89 Å", "Pd2": "2 Se at 2.52 Å, 1 In at 2.70 Å and 8 Pd at 2.70 to 2.93 Å", "Pd3": "1 Se at 2.57 Å, 9 Pd at 2.75 to 3.28 Å and 2 In at 2.81 and 2.82 Å", "Pd4": "3 Se (1 at 2.52, 1 at 2.58 and 1 at 2.87 Å), 8 Pd at 2.83 to 3.11 Å and 1 In at 2.90 Å", "Pd5": "3 Se (1 at 2.52, 1 at 2.60 and 1 at 3.18 Å), 1 In at 2.70 Å and 9 Pd at 2.83 to 3.28 Å", "In": "10 Pd at 2.70 to 2.90 Å", "Se": "9 Pd at 2.52 to 3.18 Å"}, "lowest_mixture_of_other_formulas": [{"formula": "Pd4In", "space_group": "I4/m", "share_of_atoms": 0.455, "formation_energy_eV_per_atom": -0.414, "structure_is_from": "our own calculations"}, {"formula": "Pd7Se4", "space_group": "P2_12_12", "share_of_atoms": 0.444, "formation_energy_eV_per_atom": -0.302, "structure_is_from": "the Materials Project"}, {"formula": "Pd4Se", "space_group": "P-42_1c", "share_of_atoms": 0.101, "formation_energy_eV_per_atom": -0.174, "structure_is_from": "the Materials Project"}], "energy_above_that_mixture_meV_per_atom": 59}, "structure": {"cell": {"a": 7.08, "b": 12.669, "c": 4.787, "beta": 123.73}, "sites": [["Pd", "2a", 0, 0, 0], ["Pd", "2a", 0.2336, 0, 0.706], ["Pd", "4b", 0.1104, 0.3841, 0.7619], ["Pd", "4b", 0.3932, 0.1968, 0.0661], ["Pd", "4b", 0.4152, 0.3286, 0.5665], ["In", "2a", 0.6448, 0, 0.2921], ["Se", "4b", 0.1872, 0.1607, 0.3625]], "relaxed_in": "r²SCAN", "before_relaxation": {"source": "a calculated one from the Alexandria database", "space_group": "Cm", "cell": {"a": 7.125, "b": 12.836, "c": 4.826, "beta": 123.9}, "sites": [["Pd", "2a", 0, 0, 0], ["Pd", "2a", 0.2305, 0, 0.7032], ["Pd", "4b", 0.1101, 0.3835, 0.765], ["Pd", "4b", 0.3919, 0.1967, 0.0665], ["Pd", "4b", 0.4134, 0.3279, 0.5664], ["In", "2a", 0.6433, 0, 0.2934], ["Se", "4b", 0.1847, 0.1604, 0.3592]]}}, "notes_on_the_results": {"notes": ["Through their 2 Se, Pd1 and Pd2 each share an edge with 1 Pd, and corners with 14 Pd (Pd–Se–Pd 58 to 158°). Through its 1 Se, Pd3 shares corners with 8 Pd (Pd–Se–Pd 63 to 147°). Through their 3 Se, Pd4 and Pd5 each share edges with 3 Pd, and corners with 18 Pd (Pd–Se–Pd 58 to 167°). That count leaves out In.", "The formation energy is relative to fcc Pd (ferromagnetic in r²SCAN, unlike the real metal; the moments lower that metal by about 10 meV per Pd atom), tetragonal In and trigonal Se.", "No lower state came from starting with parallel spins."]}, "run_times": {"relaxation_and_ground_state": ["The learned potential PET-MAD, first guess at the structure, which DFT may not use (11 atoms): 10 s on 4 vCPUs (Intel Xeon).", "r²SCAN single point, 2 runs (11 atoms): 22 s (63 k-points, spin-polarised) and 34 s (200 k-points, light settings) on 4 vCPUs.", "r²SCAN single point, 3 runs (11 atoms): from 17 s (200 k-points, spin-polarised, light settings) to 24 s (504 k-points) on 16 vCPUs, summing to 63 s.", "r²SCAN relaxation (11 atoms, 216 k-points, 6 steps): 45 s on 16 vCPUs (Intel Xeon).", "r²SCAN single point with band energies (11 atoms, 240 k-points, bands at 382 k-points): 37 s on 16 vCPUs (AMD EPYC).", "Together these used 43 vCPU-minutes."]}}